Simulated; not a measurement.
{"material": "amorphous In₅₄Sn₂₅Zn₂₁ oxide", "nominal_atomic_percent": {"In": 21.43, "O": 60.32, "Sn": 9.92, "Zn": 8.33}, "how_its_cells_were_made": "The learned potential PET-MAD-S 1.6 cooled 6 melts of about 101 atoms (starting temperature 3300 to 4200 K) at 82 to 230 K/ps, with its pressure corrected to DFT's, to 45% of their starting temperature, and then to 300 K in a few ps. VASP, in r²SCAN+rVV10 without spin, then relaxed each glass's atoms and volume at 0 K. Springs kept the hot anions from pairing. So fast a quench leaves more disorder than a real glass has, and the composition may really crystallise or unmix.", "cell": "Number 5 of 6. One cell's values scatter about the glass's.", "atoms_in_the_cell": {"In": 20, "O": 58, "Sn": 10, "Zn": 8}, "structure": {"method": "A learned potential's quench, last relaxed in r²SCAN+rVV10 by our DFT code.", "cubic_cell_side_angstrom": 10.681, "positions_angstrom": {"In": [[10.21, 7.4, 0.99], [7.78, 9.86, 1.71], [7.86, 10.04, 5.61], [10.39, 0.73, 0.42], [1.72, 3.94, 1.14], [5.44, 2.26, 7.19], [2.96, 9.73, 1.84], [2.59, 8.77, 5.17], [9.57, 4.08, 2.46], [8.41, 8.6, 9.3], [4.91, 7.96, 10.51], [9.65, 3.91, 10.12], [1.71, 9.39, 8.89], [1.27, 1.54, 3.28], [1.84, 3.98, 7.67], [5.38, 7.63, 4.11], [4.36, 5.98, 6.76], [3.27, 1.43, 10.54], [4.18, 3.56, 3.9], [7.03, 5.96, 1.37]], "O": [[10.15, 0.67, 2.54], [9.61, 1.83, 9.46], [7.07, 10.43, 3.61], [8.34, 4.37, 8.61], [7.94, 5.26, 6.04], [9.87, 9.79, 8.19], [9.09, 8.41, 2.6], [5.51, 7.22, 2.09], [1.68, 10.62, 0.01], [8.23, 5.71, 3.23], [1.68, 9.91, 3.48], [5.17, 1.91, 2.74], [0.25, 6.73, 3.14], [0.51, 3.7, 3.79], [5.77, 2.95, 5.24], [3.87, 8.87, 8.89], [4.32, 9.5, 3.61], [1.59, 8.33, 7.0], [8.38, 6.89, 0.04], [7.97, 3.99, 0.91], [2.6, 4.85, 5.82], [4.43, 10.63, 0.68], [2.81, 4.74, 2.9], [0.59, 1.16, 5.25], [3.33, 2.6, 7.14], [3.29, 1.63, 4.47], [6.67, 9.11, 10.56], [9.35, 9.6, 0.29], [10.51, 6.09, 5.6], [7.36, 7.88, 4.93], [9.75, 8.97, 5.18], [7.09, 9.24, 7.53], [2.87, 7.08, 4.02], [10.6, 2.79, 1.01], [10.63, 5.28, 0.91], [8.66, 1.18, 6.29], [2.51, 2.09, 1.75], [3.11, 5.62, 8.43], [0.69, 7.86, 9.96], [3.13, 7.95, 0.91], [5.04, 2.88, 0.06], [0.37, 5.06, 8.73], [5.33, 5.58, 4.87], [4.56, 8.05, 6.04], [5.98, 4.33, 2.65], [9.03, 7.13, 7.73], [7.34, 1.07, 0.79], [8.38, 3.05, 3.88], [2.92, 5.44, 0.36], [5.61, 5.84, 10.43], [10.51, 3.25, 6.88], [3.38, 10.29, 6.41], [5.85, 0.31, 5.97], [5.2, 0.69, 8.56], [1.32, 0.76, 7.96], [2.51, 3.18, 9.71], [5.37, 4.11, 8.13], [5.88, 6.81, 7.97]], "Sn": [[5.05, 9.58, 7.41], [10.02, 1.07, 7.71], [9.59, 5.17, 7.24], [6.47, 2.72, 1.46], [1.46, 5.56, 4.31], [5.22, 0.52, 4.09], [7.01, 4.42, 4.51], [4.2, 4.47, 9.79], [9.22, 7.17, 4.24], [2.31, 1.21, 6.24]], "Zn": [[3.5, 6.46, 2.08], [10.4, 8.29, 6.95], [10.41, 9.73, 3.5], [1.72, 6.33, 9.66], [6.81, 5.4, 8.84], [7.27, 7.21, 6.76], [9.75, 2.53, 5.15], [6.03, 0.28, 10.22]]}}, "density": {"method": "The volume that VASP's r²SCAN+rVV10 gave after the learned potential's quench.", "known_error": "It was 4% from the measured density (root mean square) in 45 oxide glasses and dense films.", "g_per_cm3": 6.72}, "thermal_conductivity": {"method": "Calculated by the harmonic theory of Allen and Feldman, in r²SCAN+rVV10 without spin, by our plane-wave PAW DFT code. That relaxed the cell's atoms again at its volume, to 0.003 eV/Å, and found its force constants by perturbation theory, at 500 eV and Γ. They were interpolated to 4×4×4 wavevectors, with the long-ranged forces of the Born charges. A mode's diffusivity sums its couplings to the others by the heat flux, and we gave that sum's delta function a Gaussian's standard deviation of 1.1 meV, which is four spacings of the lower half of the modes. The modes have Bose–Einstein statistics, and the structure is frozen at every temperature. Anharmonicity, the long free paths of sound waves, any electrons' heat and a film's interfaces are left out.", "known_error": "It usually reads low, and it failed its check on films. For about 55 bulk oxide glasses at room temperature, it gave a median 0.8 of the measured value, and 0.65 to 1.1 for eight in ten. About a quarter of those were measured as diffusivities, which we multiplied by our own heat capacities. For 19 oxide and nitride films the median was 0.8 too, but that range was 0.5 to 1.6, and it predicted the changes between one laboratory's films no better than assuming none. In–Zn and In–Ga–Zn oxides read 0.45 to 0.75, and no oxide of Hf or Zr could be checked. Other temperatures are nearly unchecked, and the cold values can be much lower still, as Si₃N₄'s was at 100 K.", "at_300_k_w_per_m_k": 0.814, "along_x_y_and_z_at_300_k_w_per_m_k": [0.771, 0.794, 0.876], "by_temperature_w_per_m_k": {"100 K": 0.445, "150 K": 0.592, "200 K": 0.695, "250 K": 0.765, "300 K": 0.814, "400 K": 0.872, "500 K": 0.903, "600 K": 0.921}}, "dielectric_response": {"method": "Perturbation theory in r²SCAN+rVV10 by our DFT code, on a shifted 2×2×2 mesh, with the ions' part from the harmonic modes at Γ. One soft mode can dominate that part in a cell.", "known_error": "These weren't themselves checked against measurements. In 356 oxide cells both constants were a median 2% above those of a method in VASP, whose static constant erred by about 25% against measured oxides. That one was 1.6 to 1.8 times too high for five of nine films with much La or Zr, and only 0.4 to 0.6 of the four highest measured constants, those of Nb₂O₅, SrTa₂O₆, LaLuO₃ and a bismuth borate.", "electronic_dielectric_constant": 4.54, "static_dielectric_constant": 20.6, "mean_born_charges_e": {"In": 3.34, "O": -2.14, "Sn": 4.0, "Zn": 2.14}}, "notes_on_the_results": {"remarks": ["3 of the 6 melts showed Bragg peaks at first, and ended amorphous only when cooled again, faster."]}, "run_times": ["r²SCAN+rVV10 relaxation, perturbation theory with a field and Allen–Feldman sums in our DFT code (96 atoms): 628 s on 16 vCPUs (AMD EPYC)."]}